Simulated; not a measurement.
{"formula": "Sc2MoIr5B2", "space_group": "P4/mbm", "property": "Mössbauer parameters", "of": {"nucleus": "193Ir"}, "method": {"name": "r²SCAN", "program": "dft", "known_error": "These runs use's own PAW data, which differ from the ground state's."}, "notes": ["Spin–orbit coupling is left out, which can move the gradients at and beside Ir. In our tests it moved some heavy elements' by next to nothing, and Bi's in Bi₂Se₃ by over half."], "structure": {"cell": {"a": 9.394, "c": 3.125}, "sites": [["Sc", "4g", 0.1772, 0.6772, 0], ["Mo", "2a", 0, 0, 0], ["Ir", "2c", 0, 0.5, 0.5], ["Ir", "8j", 0.0715, 0.2226, 0.5], ["B", "4g", 0.3797, 0.8797, 0]], "relaxed_in": "r²SCAN", "starting_structure": "a calculated one from the Alexandria database"}, "values": {"sites": {"Ir1": {"isomer_shift_mm_per_s": 0.47, "quadrupole_splitting_mm_per_s": -1.96, "Vzz_1e21_V_per_m2": -12.1, "asymmetry": 0.56, "Vzz_axis": "at right angles to c"}, "Ir2": {"isomer_shift_mm_per_s": 0.47, "quadrupole_splitting_mm_per_s": -1.97, "Vzz_1e21_V_per_m2": -12.8, "asymmetry": 0.02, "Vzz_axis": "at right angles to c"}}, "mean_isomer_shift_mm_per_s": 0.47}, "ground_state": {"method": "r²SCAN", "program": "dft", "energy_above_hull_meV_per_atom": 87, "magnetic_order": "none"}, "notes_on_the_results": {"notes": ["The parameters are for atoms at rest. Velocities are for the γ ray of 73 keV. The splitting has the sign of eQVzz, for the ground level's tabulated quadrupole moment Q of +751 mb (Stone, IAEA, INDC(NDS)-0833, 2021). A site's number counts its element's sites in the structure's order.", "By Löwdin's projections in the DFT code, Ir1's d orbitals hold 7.87 electrons, and dxy + dx²−y² − (dxz + dyz)/2 − dz² is +0.26, with z along the axis of Vzz; Ir2's d orbitals hold 7.90 electrons, and dxy + dx²−y² − (dxz + dyz)/2 − dz² is +0.20, with z along the axis of Vzz. These counts move charge from anions to cations, so they compare only between sites with like neighbours, and to about 0.03 electron. A positive imbalance makes Vzz more positive, but uneven p orbitals, which aren't counted, often outweigh it.", "The isomer shift is against Ir metal, from the density at the nucleus by a straight line that is fitted to the measured shifts of 7 sites. So few sites make the known error itself unsure, and five of them are complex ions, which we calculated in salts of our own choice."]}, "run_times": {"this_property": ["r²SCAN single point with electric field gradients (20 atoms, 650 k-points): 2.3 min on 4 vCPUs (Intel Xeon).", "r²SCAN single point with electric field gradients on a coarser k-mesh as a check (20 atoms, 324 k-points): 66 s on 4 vCPUs (Intel Xeon).", "r²SCAN single point (20 atoms, 324 k-points): 28 s on 16 vCPUs (Intel Xeon).", "Together these used 21 vCPU-minutes."]}}